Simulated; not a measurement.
{"formula": "Ca2AgBiS4", "space_group": "Fmm2", "property": "Bader charges", "method": {"name": "r²SCAN, with Bader's analysis of the density", "program": "our DFT code", "known_error": "In our tests on over 100 crystals, our DFT code's and VASP's mean charges of an element differed by 0.01 e in the median, and by about 0.3 e at most, in perchlorates, where our DFT code's match a calculation with all the electrons."}, "notes": ["Sites are numbered by element in the order of the structure's list, and are given only where an element's atoms differ by 0.05 e or more.", "A Bader charge is not an oxidation state: in a salt it's usually smaller, and in an alloy it also counts how the atoms share the space.", "Our own script averages the atoms' charges, and gives any maximum of the density on a bond between two like atoms of a non-metal or metalloid to those atoms.", "The values leave out spin–orbit coupling.", "The remaining notes are on the crystal's structure and ground state.", "The ground state's two gaps alone don't show whether spin–orbit coupling has inverted the bands.", "r²SCAN puts Cu's and Ag's filled d levels too high, so such a compound's gap is typically 0.6 to 1.1 eV too narrow, and can close.", "With spin–orbit coupling a gap in r²SCAN is usually too narrow, unless the bands are inverted, so it needn't be nearer the real one than the gap without."], "structure": {"cell": {"a": 8.003, "b": 11.466, "c": 8.03}, "sites": [["Ag", "4a", 0, 0, 0], ["Ca", "8b", 0.25, 0.25, 0.2178], ["Bi", "4a", 0, 0, 0.4846], ["S", "8c", 0, 0.2459, 0.4687], ["S", "8d", 0.2394, 0, 0.7117]], "relaxed_in": "r²SCAN", "starting_structure": "a calculated one from the Alexandria database"}, "values": {"mean_charges_e": {"Ag": 0.45, "Ca": 1.53, "Bi": 1.32, "S": -1.21}, "charges_of_unlike_sites_e": {"S1": -1.32, "S2": -1.1}, "mean_basin_volumes_Å3": {"Ag": 20.3, "Ca": 13.3, "Bi": 21.9, "S": 28.8}}, "ground_state": {"method": "r²SCAN", "program": "our DFT code", "energy_above_hull_meV_per_atom": 13, "magnetic_order": "none"}, "run_times": {"this_property": ["Our DFT code, r²SCAN single point with Bader charges (8 atoms, 200 k-points): 15 s on 4 vCPUs (AMD EPYC)."]}}